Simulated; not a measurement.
{"formula": "FeNi5As", "space_group": "P4/mmm", "property": "magnetocrystalline anisotropy and orbital moments", "method": {"name": "r²SCAN with spin–orbit coupling, in the projected form, by second variation, summed by tetrahedra", "program": "dft", "known_error": "On 20 ferromagnetic metals in our tests, given their measured structures and orders, it had the measured easy direction for 16 and the anisotropy constant within a factor of two for 10, but another order can reverse its sign. r²SCAN has no unique form for spins that can tilt. On 60 random magnets with small cells, in the DFT code but with smearing, older PAW data and coarser k-meshes, the spin–orbit part in its multicollinear form, which we trust less, differed from the projected form's by a median of 21%, and had the other sign for 6. In the projected form, second variation came within 10% of self-consistent runs for 56 of the 58 of those that had both."}, "notes": ["The anisotropy is for 0 K, and includes the dipolar energy. We haven't tested the orbital moments against measurements.", "The remaining notes are on the crystal's structure and ground state.", "r²SCAN puts the magnetic metals Cr, Fe and Co too low in energy beside many of their compounds, so one that has been made can seem unstable, most of all where that element is among its competing phases.", "r²SCAN can give a metal moments that are too large, or that the real one lacks, and can choose the wrong order."], "structure": {"cell": {"a": 3.594, "c": 6.433}, "sites": [["Fe", "1a", 0, 0, 0], ["Ni", "1c", 0.5, 0.5, 0], ["Ni", "4i", 0, 0.5, 0.2659], ["As", "1d", 0.5, 0.5, 0.5]], "relaxed_in": "r²SCAN", "starting_structure": "a calculated one from the Alexandria database"}, "values": {"anisotropy_constant_MJ_per_m3": -0.69, "anisotropy_energy_meV_per_magnetic_atom": -0.18, "easy_plane_at_right_angles_to": "c", "direction_is_clear_of_the_k_point_error": true, "orbital_moments_μB": {"spins along c": {"Fe": 0.054, "Ni1": 0.037, "Ni2": 0.025}, "spins along a": {"Fe": 0.051, "Ni1": 0.031, "Ni2": 0.026}}}, "ground_state": {"method": "r²SCAN", "program": "dft", "energy_above_hull_meV_per_atom": 43, "magnetic_order": "antiferromagnetic"}, "notes_on_the_results": {"notes": ["In the calculated order, spins are parallel out to 5.68 Å, and opposed in all of the Fe–Fe pairs at 6.43 Å and in all of the Ni1–Ni1 pairs at 6.43 Å. That leaves out the Ni atoms with smaller moments. An element's sites are numbered as they come in the structure. The real crystal's pattern can be another.", "Spin–orbit coupling is added to the collinear state by second variation. In r²SCAN the spin moments within atomic spheres are Fe ±3.32, Ni1 ±0.53, Ni2 ±0.48 μB. The magnetic atoms are taken to be those of Fe and Ni1.", "The spins lie in the plane at right angles to c. Along c they cost 0.180 meV per magnetic atom more, so K = −0.69 MJ/m³, to within about 0.04 from the k-points and how they are summed.", "In meV per magnetic atom, the energy along a less that along c is made of −0.116 from spin–orbit coupling in second variation with smearing, +0.021 from removing the smearing and −0.085 from the dipolar fields between the atoms (without a sample's shape). Half the change in each element's spin–orbit energy is Fe +0.009, Ni −0.121, As −0.003. That splits what two elements cause together equally between them, and would add up to the first part if second order were exact.", "Orbital moments are means over a site's atoms, projected on orthogonalised (Löwdin) atomic orbitals, in second variation, and positive where parallel to the atom's spin.", "The dipolar part is summed over the spin density of the run without spin–orbit coupling. It leaves out each atom's field on itself, taking an atom to be all the points that lie nearest to it.", "In its projected form, r²SCAN sees the spin density only along the direction that is being tested, so a tilt of the spins away from that direction has no exchange field.", "The finest k-mesh has 2,904 points. The directions' energies are summed on it by tetrahedra, which have no smearing but converge more slowly with the k-mesh. The density, the spin and orbital moments and the elements' shares have a Gaussian smearing of 0.1 eV. The PAW data and the cutoff, of 561 eV, are the defaults of the DFT code."]}, "run_times": {"this_property": ["r²SCAN single point (14 atoms, 363 k-points, spin-polarised): 28 s on 8 vCPUs (Intel Xeon).", "NumPy and SciPy, dipolar sum over the spin density: 7 s on 8 vCPUs (Intel Xeon).", "r²SCAN single point with force-theorem magnetic anisotropy, continued from the converged state (14 atoms, 363 k-points, 2,904-point k-mesh for the non-self-consistent bands, spin-polarised): 8.0 min on 8 vCPUs (Intel Xeon).", "Together these used 69 vCPU-minutes."]}}